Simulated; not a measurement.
{"formula": "ZnGeAs2", "space_group": "I-42d", "property": "relaxed structure and ground state", "method": {"name": "BLYP", "program": "dft", "in_general": "The crystal is relaxed with density functional theory in a plane-wave PAW code, using BLYP, a GGA functional, with spin. DFT starts from a learned potential's guess (PET-MAD or PET-OMat) where that lies near the starting structure, and from the starting structure too where the guess goes far. A few collinear magnetic orders are tried wherever a moment survives, and the relaxation keeps the starting symmetry unless such an order lowers it. All this is at 0 K, for perfectly ordered crystals, without zero-point energy, spin–orbit coupling, a Hubbard U or long-range dispersion forces."}, "structure": {"cell": {"a": 5.869, "c": 11.599}, "sites": [["Zn", "4a", 0, 0, 0], ["Ge", "4b", 0, 0, 0.5], ["As", "8d", 0.2503, 0.25, 0.125]], "relaxed_in": "BLYP", "starting_structure": "a measured one from the Crystallography Open Database", "before_relaxation": {"space_group": "I-42d", "cell": {"a": 5.67, "c": 11.15}, "sites": [["Zn", "4a", 0, 0, 0], ["Ge", "4b", 0, 0, 0.5], ["As", "8d", 0.264, 0.25, 0.125]]}}, "values": {"volume_Å3_per_atom": 24.97, "density_g_per_cm3": 4.79, "formation_energy_eV_per_atom": -0.181, "band_gap_eV": 0.0, "magnetic_order": "none"}, "measured": ["Measured at an unlisted temperature: a = 5.670 Å and c = 11.150 Å (Pfister, Acta Crystallographica 11, 221, 1958; COD 2310650). The relaxed volume is 11.5% larger. In the measured cell, the relaxed fractional coordinates put every atom within 0.08 Å of its measured place."], "notes_on_the_results": {"notes": ["Relaxed ZnGeAs₂: space group I-42d, 8 atoms in the primitive cell, 24.97 Å³ per atom, 4.79 g/cm³", "Neighbours: Zn has 4 As at 2.53 Å [ZnAs₄ tetrahedron]. Ge has 4 As at 2.53 Å [GeAs₄ tetrahedron]. As has 2 Ge at 2.53 Å and 2 Zn at 2.53 Å.", "Formation energy: −0.181 eV per atom, from hcp Zn (space group P6_3/mmc), Ge (space group Fd-3m) and grey As (space group R-3m).", "Magnetism: no moments survive from a start with parallel spins.", "Band gap (BLYP): none, or under 0.05 eV, as the valence and conduction bands touch or nearly do. They are at most 0.01 eV apart, and the search goes no further. The density of states at the Fermi level, averaged over about 0.1 eV, is under 0.02 per eV per atom."]}, "run_times": {"this_calculation": ["BLYP single point, 4 runs (8 atoms): from 9 s (144 k-points, light settings) to 29 s (432 k-points) on 4 vCPUs (Intel Xeon), summing to 73 s.", "BLYP relaxation (8 atoms, 200 k-points, 5 steps): 91 s on 4 vCPUs (Intel Xeon).", "BLYP single point with band energies, 4 runs (8 atoms, 245 k-points): from 13 s (bands at 14 k-points) to 1.7 min (bands at 105 k-points) on 4 vCPUs (Intel Xeon), summing to 2.5 min.", "BLYP single point with band energies (8 atoms, 245 k-points, bands at 337 k-points): 20 s on 16 vCPUs (Intel Xeon).", "Together these used 26 vCPU-minutes."]}}